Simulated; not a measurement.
{"formula": "Ru2Ge3", "space_group": "P-4c2", "property": "the band gap in LAK, TASK, mTASK or HLE17, semilocal stand-ins for a hybrid", "method": {"name": "a meta-GGA made for gaps, starting from the crystal as relaxed in r²SCAN", "program": "VASP 6.6.1", "settings": {"functional": "HLE17"}, "run_in": "HLE17", "in_general": "Each meta-GGA is self-consistent on the ground state's structure and magnetic order, without spin–orbit coupling. Against measured gaps, our mean signed errors for s–p semiconductors and for insulators over 4.5 eV were: TASK +0.1 and −0.5 eV, mTASK +0.4 and +0.5, LAK −0.2 and −2.4, HLE17 −0.3 and −1.7, and r²SCAN −0.6 and −2.5. All were low for oxides with empty d shells, and TASK averaged −0.7 in oxides and fluorides. VASP gives the levels, and our own scripts find the band edges. Any check in GPAW calls Libxc through a wrapper of our own for LAK and HLE17, and makes some of its PAW files afresh.", "caveats": ["HLE17's authors scaled its exchange and correlation empirically, partly to match semiconductors' measured band gaps, and this crystal may have been among those used."]}, "structure": {"cell": {"a": 5.736, "c": 9.278}, "sites": [["Ru", "2a", 0, 0, 0.25], ["Ru", "2d", 0.5, 0.5, 0], ["Ru", "4i", 0, 0.5, 0.1233], ["Ge", "4e", 0.3265, 0.3265, 0.25], ["Ge", "8j", 0.1517, 0.2823, 0.9143]], "relaxed_in": "r²SCAN", "starting_structure": "a calculated one from the Materials Project"}, "values": {"band_gap_in_HLE17_in_eV": 0.23, "excess_of_the_least_direct_gap_over_the_band_gap_in_HLE17_in_eV": 0.02}, "notes_on_the_results": {"notes": ["Band gap in HLE17, by VASP, on the structure that r²SCAN gave: 0.23 eV, indirect, from Γ to a point near k = (0, 0, 0.17). At their nearest, the two edges' k-points lie 0.11 Å⁻¹ apart. The least direct gap is 0.25 eV, at Γ. Here k is in the reciprocal axes of the conventional cell.", "Band gap in r²SCAN itself, by our DFT code in the ground state: 0.46 eV, direct, at Γ."]}, "run_times": {"this_calculation": ["VASP, HLE17 ground state and band-edge search (20 atoms, 64 k-points): 37 min on 16 vCPUs (Intel Xeon)."]}}